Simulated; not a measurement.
{"film": "amorphous CaMgSi₂O₆", "guest": "Ge", "charge": "+2", "method": "Plane-wave PAW DFT in our DFT code, at Γ, in fixed periodic cells with one added atom of the guest. Many starts were proposed by a learned potential, and r²SCAN found every structure here, with a cutoff of 330 eV, coarse grids and a held total spin. Energies are single points at those structures, with a free spin and the program's search for lower electronic states, in r²SCAN, r²SCAN+rVV10 and PBEsol at 570 eV, and in HSE06 and DD-PBE0 at 510 eV. (The cutoffs are smooth, and the program's warnings quote their upper ends, 10% higher.) Another method may prefer another site, spin or path than r²SCAN's. DD-PBE0 is PBE0 with 1/ε∞ of exact exchange, here 0.38. A full shell with a wide gap was tested for a magnetic state only in r²SCAN. There is no spin–orbit coupling, and no thermal or zero-point term. A cell's highest filled and lowest empty Kohn–Sham levels are given where they lie at the guest, shifted for its images, which can put them outside the gap.", "cells": "The film is modelled by 6 periodic cells, with no surface, which were chosen from 8 for a low energy, a wide gap and few dangling bonds. First the learned potential PET-MAD-S 1.6 quenched them from the melt at a median rate of about 70 K/ps, with springs to keep hot anions from pairing. r²SCAN, in an earlier build of our DFT code, then aged each by keeping whichever of over 100 local disturbances lowered it, and r²SCAN+rVV10 relaxed it to zero stress. This record uses 2 of them.", "check_against_measurements": "This film and charge haven't been checked. In the method's main check, which it missed, singly charged ions' barriers in SiO₂ and As₂Se₃ were about a quarter too low. Six looser comparisons were from 56% too low to 31% too high, and four disputed or doubtful measurements were missed by factors of 2 to 9.", "known_errors": "Cells' barriers scatter by a median 21% of their mean. A missed chain leaves a barrier too high, and a missed site too low. Searched twice as hard from another seed, 11 barriers under 2.8 eV moved by a mean of 7% (37% at worst). Higher ones are usually too high: 11 moved by a mean of 12% (39% at worst), mostly downwards. The RPA, at r²SCAN's structures, differed from 113 full shells' barriers by a mean of 4%, and VASP's r²SCAN from 14 barriers by 1%. In cells four times as large, 9 barriers at charge +1 moved by a mean of 1.4%, and 3 other saddles weren't found again. Real films have rarer and deeper traps, and other defects, than a few small cells do.", "film_alone": {"atoms_in_a_cell": {"Ca": 11, "Mg": 11, "O": 66, "Si": 22}, "density_g_per_cm3": 2.88, "r²SCAN_permittivity_at_Γ_as_a_median_of_three_cells": {"static": 7.91, "optical": 2.63}, "gap_at_Γ_eV": {"r²SCAN": 4.8, "r²SCAN+rVV10": 4.7, "PBEsol": 4.13, "HSE06": 5.9, "DD-PBE0": 7.95}}, "definitions": "A cell's barrier is the highest top on the lowest chain of hops found that takes the guest from its lowest site to a site at least 10 Å away, and counts from the lowest site. The search, in r²SCAN, pulled the guest from the low sites in many directions, ran elastic bands between some of them, converged the saddles that mattered, and relaxed to both sides of each. The other methods were run only at the first site and r²SCAN's one or two highest tops, so they can miss their own highest. It's that atom's own barrier, with no field and no other defect. The charge is the whole cell's, and the barrier has no correction for its images. The film's strain energy is that of its atoms as they stand, with the guest taken away, over the untouched film. Its lasting change compares the last site with the first, each emptied and relaxed. Two of the film's atoms count as bonded up to 0.33 Å over their covalent radii's sum, unless both are Si, Ge, B or P and they share two or more N, O or C neighbours. A bond is listed as broken or made only if their distance also changes by over 0.5 Å, and a metal's contacts with metals, Si or Ge aren't listed.", "this_charge's_mean_energy_over_the_stablest_at_mid-gap_eV": {"r²SCAN": 0.0, "HSE06": 0.0}, "mean_barrier_eV": {"r²SCAN": 2.83, "r²SCAN+rVV10": 2.82, "PBEsol": 2.6, "HSE06": 2.82, "DD-PBE0": 2.97}, "methods_spread_percent_of_r²SCAN's": 13, "methods_agree_on_the_cells'_order": false, "rates": {"about": "log₁₀ of the rate a second of such a move, from each method's mean barrier, with an assumed prefactor of 10¹³ a second, no field, and the film and the charge unchanged. An error of 0.2 eV is 1.5 powers of ten at 400 °C.", "100 °C": {"r²SCAN": -25.2, "r²SCAN+rVV10": -25.1, "PBEsol": -22.1, "HSE06": -25.1, "DD-PBE0": -27.1, "r²SCAN's_slowest_and_fastest_cells": [-25.7, -24.7]}, "400 °C": {"r²SCAN": -8.2, "r²SCAN+rVV10": -8.1, "PBEsol": -6.5, "HSE06": -8.1, "DD-PBE0": -9.2, "r²SCAN's_slowest_and_fastest_cells": [-8.5, -7.9]}}, "by_cell": {"cell 1": {"search": "12 paths that a learned potential proposed, 265 pulls and 13 bands met 169 sites and 60 converged saddles, in 14,245 force calls, of which the last 5,009 gained little or nothing.", "barrier_eV": {"r²SCAN": 2.87, "r²SCAN+rVV10": 2.89, "PBEsol": 2.62, "HSE06": 2.73, "DD-PBE0": 2.78}, "r²SCAN": {"lowest_site": {"film's_bonds_changed": {"broken": {"Ca–O": 4, "Mg–O": 1}, "made": {"Ca–O": 3}}, "neighbours_Å": "O 1.89, O 1.95, O 2.00, Ca 3.24", "guest's_Bader_charge_e": 1.37, "cell's_moment_μB": 0, "highest_filled_level": {"over_the_film's_valence_edge_eV": -0.11, "share_on_the_guest": 0.37}, "film's_strain_energy_eV": 4.0, "atoms_within_3.6_Å_of_the_guest_xyz": "O -0.02 -0.37 1.85; O 1.91 0.15 0.39; O 0.02 -1.96 -0.41; O 0.37 2.62 0.83; Si -1.32 0.21 2.67; O -1.69 1.22 -2.18; Si -0.57 -2.44 -1.85; Si 3.03 -0.30 -0.70; Ca 1.80 -2.29 1.23; O -2.02 1.48 1.94; Ca -0.98 2.91 -1.06; O 2.42 0.00 -2.23; Ca 1.81 1.59 2.24; O -1.85 -1.53 -2.38"}, "highest_top": {"distance_from_the_lowest_site_Å": 6.9, "film's_bonds_changed_since_then": {"broken": {"Ca–O": 11, "Mg–O": 2}, "made": {"Ca–O": 10, "Mg–O": 1}}, "neighbours_Å": "O 1.81, O 2.37, O 2.42", "guest's_Bader_charge_e": 1.37, "cell's_moment_μB": 0, "lowest_empty_level": {"over_the_film's_valence_edge_eV": 2.94, "share_on_the_guest": 0.61}, "film's_strain_energy_eV": 4.42, "atoms_within_3.6_Å_of_the_guest_xyz": "O -1.13 -0.34 1.38; O -2.25 0.37 -0.64; O 1.16 -1.73 1.23; O 2.47 0.25 0.60; O 0.36 2.61 -0.88; Si -2.69 -0.19 0.89; O 1.40 -0.65 -2.50; Si 2.14 -0.63 2.00; Ca 2.36 -1.96 -0.64; Mg -0.36 -1.49 2.81; O 1.10 -0.03 3.06; O -1.76 -1.61 -2.36; Si -2.58 -0.19 -2.16; Ca 2.01 1.81 -2.35"}, "hops": [{"top_eV": 1.0, "neighbours_at_the_top_Å": "O 1.97, O 2.11", "next_site_eV": 0.62, "neighbours_there_Å": "O 1.88, O 1.96", "guest_moves_Å": 3.1, "film's_largest_move_Å": 1.8, "lesser_sites_passed": 3}, {"top_eV": 2.04, "neighbours_at_the_top_Å": "O 1.80, O 1.84, Ca 2.72", "next_site_eV": 0.39, "neighbours_there_Å": "O 1.92, O 2.03, O 2.15", "guest_moves_Å": 3.2, "film's_largest_move_Å": 3.4, "lesser_sites_passed": 2}, {"top_eV": 2.87, "neighbours_at_the_top_Å": "O 1.81, O 2.37, O 2.42", "next_site_eV": 2.28, "neighbours_there_Å": "O 1.91, O 1.91, O 2.41", "guest_moves_Å": 4.1, "film's_largest_move_Å": 2.6, "lesser_sites_passed": 2}, {"top_eV": 2.59, "neighbours_at_the_top_Å": "O 1.86, O 1.89", "next_site_eV": 2.27, "neighbours_there_Å": "O 1.87, O 1.93, O 2.03", "guest_moves_Å": 1.8, "film's_largest_move_Å": 1.1}, {"top_eV": 2.65, "top_is": "the highest point of a pull or a band, as no saddle converged", "neighbours_at_the_top_Å": "O 1.90, O 1.94, O 2.28", "next_site_eV": 1.75, "neighbours_there_Å": "O 1.88, O 1.97, O 1.97, Ca 3.29", "guest_moves_Å": 0.3, "film's_largest_move_Å": 1.3}, {"top_eV": 2.24, "neighbours_at_the_top_Å": "O 1.91, O 1.95", "next_site_eV": 1.57, "neighbours_there_Å": "O 1.97, O 2.02, O 2.03, Mg 3.12", "guest_moves_Å": 1.9, "film's_largest_move_Å": 0.7}], "film's_bonds_changed_at_the_end": {"broken": {"Ca–O": 13, "Mg–O": 5}, "made": {"Ca–O": 11, "Mg–O": 4}}, "lasting_change_in_the_film_eV": 0.79}}, "cell 2": {"search": "7 paths that a learned potential proposed, 364 pulls (17 of them drawing together atoms of the film that had lost a bond) and 10 bands met 181 sites and 55 converged saddles, in 15,341 force calls, of which the last 4,048 gained little or nothing.", "barrier_eV": {"r²SCAN": 2.79, "r²SCAN+rVV10": 2.76, "PBEsol": 2.58, "HSE06": 2.92, "DD-PBE0": 3.17}, "r²SCAN": {"lowest_site": {"film's_bonds_changed": {"broken": {"Ca–O": 4, "Mg–O": 3, "Si–O": 1}, "made": {"Ca–O": 3, "Mg–O": 5, "Si–O": 1}}, "neighbours_Å": "O 1.80, O 1.81, O 1.89, Mg 2.73", "guest's_Bader_charge_e": 1.33, "cell's_moment_μB": 0, "highest_filled_level": {"over_the_film's_valence_edge_eV": -0.26, "share_on_the_guest": 0.36}, "film's_strain_energy_eV": 6.65, "atoms_within_3.6_Å_of_the_guest_xyz": "O -0.02 -1.35 -1.20; O 1.13 0.99 -1.02; O -1.53 0.72 -0.84; Mg 1.16 0.48 2.43; Si -2.81 0.62 0.21; O 0.75 -2.38 1.81; O -2.95 -0.84 0.80; Si -0.18 -2.94 -1.30; Si 2.63 1.01 -1.61; O -0.47 1.70 2.75; O -0.17 3.23 0.55; O -2.48 1.85 1.31; Ca -1.38 -0.65 -3.05; Si -1.17 2.77 1.69; Ca 0.55 3.10 -1.55"}, "highest_top": {"distance_from_the_lowest_site_Å": 5.1, "film's_bonds_changed_since_then": {"broken": {"Ca–O": 11, "Mg–O": 4, "Si–O": 2}, "made": {"Ca–O": 10, "Mg–O": 5, "Si–O": 1}}, "neighbours_Å": "O 1.88, O 2.00, O 2.23", "guest's_Bader_charge_e": 1.35, "cell's_moment_μB": 0, "highest_filled_level": {"over_the_film's_valence_edge_eV": -0.58, "share_on_the_guest": 0.31}, "lowest_empty_level": {"over_the_film's_valence_edge_eV": 2.4, "share_on_the_guest": 0.55}, "film's_strain_energy_eV": 3.45, "atoms_within_3.6_Å_of_the_guest_xyz": "O -1.55 -0.60 -0.88; O 1.04 -0.22 -1.69; O 1.96 0.04 1.08; O -2.09 0.53 1.36; Si -2.71 0.35 -0.20; O -0.09 2.01 -1.89; Si 0.12 0.73 -2.81; Mg 2.81 0.62 -0.67; O 0.24 1.29 2.67; Si -1.24 1.73 2.23; Ca 0.78 -0.96 2.83; Si 1.48 -1.86 -2.12; O 0.08 -2.63 -1.97; O -2.75 1.85 -0.78; Mg -1.62 -1.80 -2.53; O 0.52 -3.45 0.86"}, "hops": [{"top_eV": 2.7, "neighbours_at_the_top_Å": "O 1.75, O 1.82, Ca 3.02, Mg 3.18", "next_site_eV": 0.34, "neighbours_there_Å": "O 1.84, O 1.85, O 2.03, Ca 2.90", "guest_moves_Å": 1.4, "film's_largest_move_Å": 1.8, "lesser_sites_passed": 6}, {"top_eV": 1.37, "neighbours_at_the_top_Å": "O 1.88, O 2.08, O 2.34", "next_site_eV": 0.3, "neighbours_there_Å": "O 1.93, O 1.95, O 2.00", "guest_moves_Å": 3.1, "film's_largest_move_Å": 1.2, "lesser_sites_passed": 5}, {"top_eV": 2.79, "neighbours_at_the_top_Å": "O 1.88, O 2.00, O 2.23", "next_site_eV": 1.12, "neighbours_there_Å": "O 1.89, O 1.92, O 1.93, Ca 2.75", "guest_moves_Å": 6.9, "film's_largest_move_Å": 2.0, "lesser_sites_passed": 6}, {"top_eV": 2.41, "neighbours_at_the_top_Å": "O 1.93, O 1.98, O 2.38, Ca 3.27", "next_site_eV": 1.43, "neighbours_there_Å": "O 1.83, O 1.86, Mg 2.97", "guest_moves_Å": 3.4, "film's_largest_move_Å": 2.7, "lesser_sites_passed": 4}, {"top_eV": 2.6, "top_is": "the highest point of a pull or a band, as no saddle converged", "neighbours_at_the_top_Å": "O 1.89, O 1.89, Mg 2.81", "next_site_eV": 1.12, "neighbours_there_Å": "O 1.93, O 1.93, O 1.96, Mg 3.01", "guest_moves_Å": 0.6, "film's_largest_move_Å": 1.9, "lesser_sites_passed": 2}, {"top_eV": 2.12, "neighbours_at_the_top_Å": "O 1.87, O 1.90, O 2.15, Ca 3.10", "next_site_eV": 1.66, "neighbours_there_Å": "O 1.87, O 1.92, O 2.02, Ca 3.10", "guest_moves_Å": 1.1, "film's_largest_move_Å": 1.8}], "film's_bonds_changed_at_the_end": {"broken": {"Ca–O": 11, "Mg–O": 8, "Si–O": 2}, "made": {"Ca–O": 11, "Mg–O": 8, "Si–O": 1}}, "lasting_change_in_the_film_eV": -0.26}}}, "doubts": ["Some of these results are doubtful; see the notes after them."], "notes_on_the_results": {"doubts": ["In cell 1 the guest leaves the film damaged, so a lower way probably exists, which may be a collective one."]}, "run_times": ["further relaxations at one charge, in r²SCAN at the searches' cutoff, in our DFT code, 2 runs (111 atoms): 66 to 90 s each on one H100.", "a stretch of the search for hops, in r²SCAN at the searches' cutoff, in our DFT code, 4 runs (111 atoms): 349 to 1,217 s each on one H100.", "searches for saddles and their ends with a learned potential, and not DFT, 4 runs (111 atoms): 443 to 684 s each on one shared H100.", "saddles from proposed paths, in r²SCAN at the searches' cutoff, in our DFT code, 2 runs (111 atoms): 145 to 247 s each on one H100.", "bands that could complete a lower chain, in r²SCAN at the searches' cutoff, in our DFT code (111 atoms): 34 s on one H100.", "single points in r²SCAN, with the search for lower states, in our DFT code, 8 runs (110 to 111 atoms): 109 to 491 s each on 8 vCPUs (AMD EPYC 9755).", "single points in r²SCAN, then r²SCAN+rVV10, then PBEsol, with the search for lower states, in our DFT code, 5 runs (111 atoms): 80 to 178 s each on 8 vCPUs (AMD EPYC 9755).", "single points in HSE06, then DD-PBE0, with the search for lower states, in our DFT code, 5 runs (111 atoms): 16 to 19 s each on one H100.", "relaxations of the film with the guest taken out, in r²SCAN at the searches' cutoff, in our DFT code, 2 runs (110 atoms): 387 to 951 s each on 4 vCPUs (AMD EPYC 9755)."]}